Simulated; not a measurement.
{"formula": "TiCoRuSn", "space_group": "F-43m", "property": "magnetic ground state among collinear orders", "method": {"name": "r²SCAN", "program": "dft", "known_error": "On metals of V to Ni other than oxides and halides in our tests, it told rightly whether a magnet has a net moment or is an antiferromagnet in 82 of 96, made strong magnets' net moments 14% too large on average, and gave moments to 13 of 22 that have no magnetic order. Its competing phases and elements may have used any of our builds. Put on one zero, their energies agreed within 0.13 meV per atom in nine of ten, but about one magnetic run in fifty ended in another state."}, "notes": ["The moments are spins alone, and a site's is that within a sphere whose radius is about 0.4 of its atom's shortest bond.", "The values with spin–orbit coupling rest on a further run, with no atom moved and the spins started along c. All the others leave it out.", "r²SCAN puts the magnetic metals Cr, Fe and Co too low in energy beside many of their compounds, so one that has been made can seem unstable, most of all where that element is among its competing phases.", "Plain r²SCAN's moments in the antiferromagnetic metals that we tested were about right where the measured ones are large, but 1 to 2 μB too high where those are about 2 μB or less. Plain r²SCAN also gives moments, small or large, to many metals that have no magnetic order."], "caution": "Some of these results are doubtful; see the notes after them.", "values": {"magnetic_order": "antiferromagnetic", "kind_of_order_is_decided_in_this_method": true, "net_moment_μB_per_formula_unit": 0.0, "site_moments_μB": {"Co": [1.44, -1.44], "Ru": [0.17, -0.17]}, "with_spin_orbit": {"sizes_of_spin_moments_μB": {"Co": 1.44, "Ru": 0.17}}, "without_it_on_the_same_k_points": {"sizes_of_spin_moments_μB": {"Co": 1.44, "Ru": 0.18}}, "list_of_orders": [{"order": "the ground state's order (spins opposed in 2/3 of the Co–Co pairs at 4.37 Å and none at 6.18 Å)", "energy_meV_per_magnetic_atom": -44}, {"order": "parallel spins", "energy_meV_per_magnetic_atom": 0}, {"order": "spins opposed in 2/3 of the Co–Co pairs at 4.37 Å and 1/3 at 6.18 Å", "energy_meV_per_magnetic_atom": 7.8}, {"order": "spins opposed in half of the Co–Co pairs at 4.37 Å and all at 6.18 Å", "energy_meV_per_magnetic_atom": 178}]}, "structure": {"cell": {"a": 6.187}, "sites": [["Ti", "4a", 0, 0, 0], ["Co", "4c", 0.25, 0.25, 0.25], ["Ru", "4d", 0.75, 0.75, 0.75], ["Sn", "4b", 0.5, 0.5, 0.5]], "relaxed_in": "r²SCAN", "starting_structure": "a calculated one from the Open Quantum Materials Database"}, "ground_state": {"method": "r²SCAN", "program": "dft", "energy_above_hull_meV_per_atom": 67}, "notes_on_the_results": {"notes": ["By their coarse meshes of k-points, the list's energies can be several meV off.", "Spins are opposed in 2/3 of the Co–Co pairs at 4.37 Å and in none at 6.19 Å. The spins form alternating (100) layers, 3.1 Å apart.", "This is the lowest state found from five collinear starts. The list's distances and energies, per Co, are from rougher runs with fewer k-points, on the structure relaxed from parallel spins. With the two compared states relaxed and with the full k-points, this state lies 42 meV per Co below parallel spins. The list leaves out the state without moments, which lies at +366."]}}